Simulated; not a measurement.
{"material": "amorphous SiO₂/largely crystalline HfO₂ with an oxide layer of 50% Ca and 50% La", "family": "dipole layers between amorphous silica and largely crystalline hafnia", "design": {"dopant": "Ca", "codopant": "La", "share": 50}, "added_cations_1e14_per_cm2": {"Ca": 3.63, "La": 3.63}, "method": "Learned potentials made this structure. NEP89 quenched the two films, and PET-MAD relaxed them, and then, with every mass set to 25 u, melted the middle of the stack at 5000 K, held it at 3200 K for 4.5 ps, cooled it to 1400 K in 9 ps and then to 100 K, and relaxed it. r²SCAN at 500 eV (PAW, Γ point, dipole correction) then relaxed it for up to 12 steps, towards 0.12 eV/Å. Atoms tagged 0 stayed where the potentials put them, and those tagged 2 moved as one body. The undoped stacks' and crystalline oxides' values were calculated beforehand in the DFT code, with the same PAW files. A threshold shift is the vacuum step of a blank, which is the same stack with a layer of HfO₂, less this stack's.", "check_against_measurements": "This method missed its check: for six elements, differences between mean shifts were 0.32 V off, where 0.25 was allowed and predicting no change gives 0.44. That supports a large change's direction, and not its size. The other quantities are unchecked. No measured shift was compared for Ca.", "limits": "There is no silicon channel, gate metal or fixed charge, and the layer was put at the interface by hand. The potentials have no explicit long-range electrostatics. PET-MAD's energies favour large dipoles more than r²SCAN's do, so it probably exaggerates differences between layers. The slab's free faces can set its gap. The melt's height is fixed by an assumed volume for each oxide, which the added thickness mostly repeats.", "note": "This is one small glass. Its step scatters from glass to glass by 0.6 to 1.2 V, depending on the layer, so only the mean of many is a prediction. A state's shares are as the DFT code divides it among the atoms, and another division would give other shares.", "zero_of_the_shifts": "The blank only adds HfO₂ to HfO₂, which should shift nothing, yet its vacuum step lies 0.26 ± 0.05 V from that of the stack with no layer, for an unknown cause. So the zero of these shifts is unsure by about that much, and those from the blank were mostly more negative than the measured ones.", "threshold_shift_of_all_cells_V": {"mean": -0.722, "standard_error": 0.076, "cells": 127, "mean_from_the_stack_with_no_layer": -0.454}, "r2SCAN": {"vacuum_step_hafnia_less_silica_eV": -0.347, "slab_gap_eV": 4.233, "highest_filled_state_shares": {"O": 0.94, "Si": 0.01, "Hf": 0.02, "La": 0.02, "Ca": 0.01}, "lowest_empty_state_shares": {"O": 0.6, "Si": 0.12, "Hf": 0.05, "La": 0.11, "Ca": 0.12}, "threshold_shift_V": -1.511, "largest_force_left_eV_per_angstrom": 0.085, "dopants": {"Ca": {"effective_coordination_number": 4.78, "oxygen_bond_angstrom": 2.324, "share_of_its_oxygens_on_Si": 0.67, "share_of_its_oxygens_on_Hf": 0.33}, "La": {"effective_coordination_number": 5.22, "oxygen_bond_angstrom": 2.421, "share_of_its_oxygens_on_Si": 0.5, "share_of_its_oxygens_on_Hf": 0.6}}, "Si_O_Si_bridges": 40, "oxygens_on_one_Si": 15, "O_O_bonds": 0}, "structure_from_the_learned_potentials": {"cell_angstrom": [10.5, 10.5, 29.0], "elements": "O O Si O Si O O O O O Si Si O O O O O O O Si O O Si O O O O O Si O O O O Si O Si O Si O O Si O O O Si O O O Si O Si Si Si Si Si O O O O O O O O O Si Si Si Si O Si O Si Hf O O O Hf Hf O O O O O O Hf Hf O O O O O O O O O O O O O O O Hf Hf O O Hf Hf O O Hf Hf O O O Hf O O Hf Hf Hf O Hf O O O O O Hf O O Hf Hf O Hf O O O O Hf Hf O O Hf Hf O O La Ca Ca O Ca La O O Ca O La O O La O O", "tags": "000100110111100000111011001101010000010101100100101111111100111110000000112212212121222121111221222222112111122221221122112121122211211112121112111111111111111111", "positions_angstrom": [[3.497, 2.172, 6.224], [4.709, 10.22, 8.551], [0.591, 2.062, 8.586], [7.453, 2.595, 9.303], [2.102, 1.363, 6.234], [1.678, 7.81, 5.126], [0.727, 2.035, 10.317], [2.841, 3.735, 10.723], [9.574, 1.588, 8.242], [8.811, 0.739, 10.527], [6.847, 4.031, 9.74], [8.856, 5.984, 11.236], [5.468, 3.865, 10.583], [1.025, 2.388, 5.568], [9.637, 4.157, 6.317], [4.038, 8.484, 5.778], [7.383, 0.137, 8.193], [5.687, 0.768, 6.384], [4.509, 8.632, 10.679], [4.157, 4.591, 11.199], [10.218, 5.855, 10.252], [10.448, 8.305, 8.859], [4.539, 1.031, 9.508], [7.846, 4.784, 10.79], [1.365, 6.654, 7.506], [8.922, 6.267, 7.937], [8.41, 7.359, 10.334], [2.297, 7.787, 9.781], [2.509, 8.99, 5.884], [0.261, 10.271, 11.942], [2.26, 10.498, 5.359], [3.116, 1.192, 10.232], [4.19, 7.248, 8.155], [8.236, 1.189, 9.061], [9.948, 6.637, 5.591], [6.011, 10.142, 7.525], [7.526, 5.428, 5.897], [3.886, 7.472, 9.745], [5.747, 3.474, 6.299], [5.708, 7.984, 14.221], [4.978, 2.168, 6.838], [9.05, 6.421, 12.753], [2.175, 2.029, 12.703], [4.911, 2.234, 8.481], [9.001, 5.64, 6.446], [7.8, 8.506, 16.018], [5.216, 6.1, 6.259], [1.629, 1.094, 7.782], [2.292, 2.264, 11.146], [0.963, 3.523, 7.946], [2.622, 7.486, 15.796], [9.554, 6.984, 9.225], [5.774, 9.627, 14.089], [5.54, 9.718, 11.39], [8.373, 9.849, 15.291], [4.123, 6.115, 10.586], [4.115, 4.804, 12.78], [4.814, 10.05, 12.85], [6.573, 4.87, 8.352], [2.074, 9.091, 7.437], [7.33, 10.138, 14.004], [5.608, 0.687, 10.663], [9.717, 2.059, 12.82], [6.901, 9.032, 11.608], [10.032, 1.135, 11.573], [6.244, 4.941, 6.744], [4.938, 7.596, 6.786], [1.471, 7.997, 8.432], [6.199, 8.6, 7.059], [1.042, 6.544, 5.908], [1.518, 5.007, 5.624], [0.704, 3.779, 6.343], [8.062, 1.002, 18.355], [1.031, 10.39, 20.196], [6.331, 6.463, 22.059], [9.831, 3.94, 21.869], [6.302, 8.99, 19.744], [8.081, 5.348, 22.351], [8.077, 9.227, 23.805], [8.075, 10.317, 20.149], [6.331, 3.939, 21.867], [4.537, 5.122, 20.24], [2.831, 6.463, 22.06], [3.013, 6.154, 14.933], [4.58, 5.349, 22.351], [1.079, 0.1, 22.337], [8.084, 6.788, 23.871], [9.914, 4.978, 18.271], [9.83, 1.22, 22.051], [1.296, 2.609, 19.348], [8.047, 7.794, 20.009], [9.821, 10.228, 18.204], [8.086, 2.451, 19.936], [4.578, 9.228, 23.809], [4.581, 6.787, 23.874], [6.633, 2.422, 17.859], [6.328, 9.191, 21.855], [4.579, 3.974, 23.82], [9.831, 6.466, 22.049], [4.578, 1.532, 23.866], [9.831, 9.194, 21.853], [6.331, 7.938, 23.441], [6.304, 3.495, 19.722], [1.105, 1.429, 16.081], [2.831, 9.189, 21.855], [0.945, 6.314, 18.478], [9.83, 3.592, 19.692], [2.482, 8.604, 14.632], [2.668, 0.044, 18.132], [1.08, 5.348, 22.35], [9.831, 7.936, 23.436], [1.081, 3.974, 23.822], [1.08, 1.532, 23.868], [5.268, 6.153, 16.399], [2.831, 7.937, 23.442], [2.83, 1.215, 22.049], [8.344, 0.715, 16.17], [5.81, 8.058, 16.309], [9.831, 2.682, 23.449], [6.33, 2.681, 23.447], [0.374, 4.477, 15.037], [2.866, 9.321, 19.747], [8.079, 3.974, 23.823], [9.68, 2.322, 17.953], [2.829, 3.939, 21.866], [4.614, 10.328, 20.243], [1.239, 7.083, 16.581], [4.579, 0.099, 22.335], [1.076, 6.787, 23.871], [6.33, 1.215, 22.053], [9.801, 8.908, 19.729], [2.867, 3.868, 19.792], [8.08, 1.532, 23.869], [0.876, 1.017, 18.098], [1.065, 5.061, 20.238], [4.326, 2.975, 15.922], [6.272, 4.992, 18.43], [1.079, 9.227, 23.808], [4.608, 6.281, 18.414], [8.08, 0.102, 22.336], [8.117, 5.63, 16.468], [4.367, 7.874, 19.649], [8.1, 6.239, 18.524], [2.83, 2.681, 23.445], [1.289, 7.898, 19.641], [2.798, 5.266, 18.24], [9.796, 2.597, 15.295], [3.927, 7.132, 13.148], [1.343, 10.416, 14.011], [9.721, 7.463, 18.207], [8.886, 8.887, 12.292], [4.64, 1.16, 17.314], [4.428, 2.666, 19.382], [8.161, 4.995, 20.172], [6.249, 4.225, 16.307], [5.218, 10.028, 15.561], [9.694, 6.591, 15.257], [9.76, 9.402, 14.575], [6.43, 10.168, 18.116], [2.741, 3.888, 14.619], [3.691, 7.924, 17.008], [6.383, 7.52, 18.224]]}, "structure_after_r2SCAN": {"cell_angstrom": [10.5, 10.5, 29.0], "elements": "O O Si O Si O O O O O Si Si O O O O O O O Si O O Si O O O O O Si O O O O Si O Si O Si O O Si O O O Si O O O Si O Si Si Si Si Si O O O O O O O O O Si Si Si Si O Si O Si Hf O O O Hf Hf O O O O O O Hf Hf O O O O O O O O O O O O O O O Hf Hf O O Hf Hf O O Hf Hf O O O Hf O O Hf Hf Hf O Hf O O O O O Hf O O Hf Hf O Hf O O O O Hf Hf O O Hf Hf O O La Ca Ca O Ca La O O Ca O La O O La O O", "tags": "000100110111100000111011001101010000010101100100101111111100111110000000112212212121222121111221222222112111122221221122112121122211211112121112111111111111111111", "positions_angstrom": [[3.497, 2.172, 6.224], [4.709, 10.22, 8.551], [0.591, 2.062, 8.586], [7.423, 2.571, 9.2], [2.102, 1.363, 6.234], [1.678, 7.81, 5.126], [0.719, 2.037, 10.299], [2.865, 3.651, 10.592], [9.574, 1.588, 8.242], [8.793, 0.805, 10.535], [6.878, 3.992, 9.699], [8.984, 5.814, 11.164], [5.512, 3.847, 10.534], [1.025, 2.388, 5.568], [9.637, 4.157, 6.317], [4.038, 8.484, 5.778], [7.383, 0.137, 8.193], [5.687, 0.768, 6.384], [4.581, 8.561, 10.62], [4.161, 4.502, 11.114], [10.328, 5.788, 10.149], [10.448, 8.305, 8.859], [4.512, 1.03, 9.49], [7.966, 4.632, 10.725], [1.365, 6.654, 7.506], [8.922, 6.267, 7.937], [8.458, 7.201, 10.341], [2.3, 7.785, 9.78], [2.509, 8.99, 5.884], [0.251, 10.233, 11.853], [2.26, 10.498, 5.359], [3.062, 1.112, 10.158], [4.19, 7.248, 8.155], [8.236, 1.189, 9.061], [9.948, 6.637, 5.591], [6.011, 10.142, 7.525], [7.526, 5.428, 5.897], [3.882, 7.43, 9.73], [5.747, 3.474, 6.299], [5.838, 7.558, 13.808], [4.978, 2.168, 6.838], [9.222, 6.212, 12.672], [2.208, 1.969, 12.626], [4.911, 2.234, 8.481], [9.001, 5.64, 6.446], [7.924, 7.989, 15.709], [5.216, 6.1, 6.259], [1.629, 1.094, 7.782], [2.285, 2.21, 11.076], [0.963, 3.523, 7.946], [2.693, 7.252, 15.578], [9.599, 6.947, 9.208], [5.948, 9.2, 13.869], [5.637, 9.694, 11.237], [8.517, 9.378, 15.069], [4.065, 6.05, 10.546], [4.148, 4.64, 12.686], [5.0, 9.856, 12.748], [6.573, 4.87, 8.352], [2.074, 9.091, 7.437], [7.509, 9.678, 13.758], [5.551, 0.738, 10.671], [9.726, 1.991, 12.862], [7.069, 9.142, 11.169], [10.014, 1.114, 11.586], [6.244, 4.941, 6.744], [4.938, 7.596, 6.786], [1.471, 7.997, 8.432], [6.199, 8.6, 7.059], [1.042, 6.544, 5.908], [1.518, 5.007, 5.624], [0.704, 3.779, 6.343], [8.111, 0.359, 18.08], [1.092, 9.721, 19.83], [6.391, 5.788, 21.69], [9.891, 3.265, 21.5], [6.355, 8.321, 19.381], [8.141, 4.673, 21.982], [8.136, 8.552, 23.436], [8.157, 9.633, 19.815], [6.391, 3.264, 21.498], [4.605, 4.48, 19.85], [2.89, 5.788, 21.691], [2.915, 5.974, 14.606], [4.64, 4.674, 21.982], [1.139, -0.574, 21.968], [8.144, 6.113, 23.502], [9.979, 4.295, 17.905], [9.89, 0.545, 21.682], [1.383, 1.966, 19.042], [8.105, 7.115, 19.622], [9.88, 9.569, 17.85], [8.115, 1.799, 19.657], [4.638, 8.553, 23.44], [4.64, 6.112, 23.505], [6.721, 1.814, 17.534], [6.388, 8.516, 21.486], [4.639, 3.299, 23.451], [9.891, 5.791, 21.68], [4.638, 0.857, 23.496], [9.891, 8.519, 21.484], [6.391, 7.263, 23.072], [6.363, 2.868, 19.358], [1.138, 1.023, 15.886], [2.89, 8.514, 21.486], [1.008, 5.67, 18.12], [9.881, 2.953, 19.384], [2.607, 8.467, 14.511], [2.713, -0.625, 17.774], [1.139, 4.673, 21.981], [9.891, 7.261, 23.067], [1.141, 3.3, 23.453], [1.14, 0.857, 23.499], [5.28, 5.509, 15.96], [2.89, 7.262, 23.073], [2.889, 0.54, 21.68], [8.444, 0.232, 15.928], [5.927, 7.408, 15.922], [9.89, 2.007, 23.08], [6.39, 2.006, 23.078], [0.58, 4.201, 15.038], [2.934, 8.639, 19.38], [8.139, 3.299, 23.454], [9.742, 1.669, 17.757], [2.888, 3.264, 21.497], [4.657, 9.656, 19.867], [1.374, 6.852, 16.438], [4.638, -0.576, 21.966], [1.135, 6.112, 23.502], [6.39, 0.54, 21.684], [9.862, 8.24, 19.36], [2.93, 3.238, 19.428], [8.14, 0.857, 23.5], [0.946, 0.368, 17.818], [1.13, 4.426, 19.867], [4.41, 2.418, 15.675], [6.336, 4.36, 18.031], [1.139, 8.552, 23.438], [4.681, 5.636, 18.023], [8.14, -0.573, 21.967], [8.221, 5.0, 16.068], [4.44, 7.195, 19.294], [8.153, 5.57, 18.152], [2.89, 2.006, 23.076], [1.322, 7.216, 19.323], [2.851, 4.642, 17.827], [9.822, 2.464, 15.414], [3.857, 6.971, 12.912], [1.363, 10.229, 13.928], [9.766, 6.787, 17.809], [8.957, 8.75, 12.102], [4.688, 0.561, 17.023], [4.485, 2.029, 19.047], [8.21, 4.333, 19.801], [6.339, 3.596, 15.903], [5.426, 9.447, 15.364], [9.834, 6.304, 15.075], [9.914, 8.949, 14.372], [6.502, 9.556, 17.823], [2.875, 3.641, 14.532], [3.908, 7.444, 16.705], [6.456, 6.87, 17.822]]}, "run_times": ["melt and quench of 2 cells with the learned potential PET-MAD, 64 runs (162 atoms): 2,109 to 5,651 s each on 4 vCPUs (AMD EPYC, Intel Xeon).", "r²SCAN relaxation, 128 runs (162 atoms): 99 to 1,797 s each on 16 vCPUs (AMD EPYC, Intel Xeon).", "HSE06 single point, 4 runs (162 atoms): 420 to 709 s each on 16 vCPUs (AMD EPYC)."]}